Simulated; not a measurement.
{"formula": "FeSiO3", "space_group": "C2/c", "property": "Bader charges", "method": {"name": "r²SCAN+U (U = 2.5 eV on Fe), with Bader's analysis of the density", "program": "our DFT code", "known_error": "In our tests on over 100 crystals, our DFT code's and VASP's mean charges of an element differed by 0.01 e in the median, and by about 0.3 e at most, in perchlorates, where our DFT code's match a calculation with all the electrons."}, "notes": ["Sites are numbered by element in the order of the structure's list, and are given only where an element's atoms differ by 0.05 e or more.", "A Bader charge is not an oxidation state: in a salt it's usually smaller, and in an alloy it also counts how the atoms share the space.", "Our own script averages the atoms' charges, and gives any maximum of the density on a bond between two like atoms of a non-metal or metalloid to those atoms.", "The remaining notes are on the crystal's structure and ground state.", "The measured crystal that matches it was made under high pressure, and may be only metastable at normal pressure.", "In our tests on oxides, the gap in r²SCAN with a U missed measured ones by 0.5 eV on average, and was about as often too wide as too narrow.", "r²SCAN+U can choose the wrong magnetic order, or give one to a crystal that really has none."], "values": {"mean_charges_e": {"Fe": 1.5, "Si": 3.33, "O": -1.61}, "charges_of_unlike_sites_e": {"Fe1": 1.52, "Fe2": 1.47, "O1": -1.57, "O2": -1.56, "O3": -1.69}, "mean_basin_volumes_Å3": {"Fe": 10.3, "Si": 2.8, "O": 14.2}}, "structure": {"cell": {"a": 9.731, "b": 9.162, "c": 5.286, "beta": 108.65}, "sites": [["Fe", "4e", 0, 0.0966, 0.25], ["Fe", "4e", 0, 0.7452, 0.25], ["Si", "8f", 0.1994, 0.4144, 0.2378], ["O", "8f", 0.1246, 0.0865, 0.6599], ["O", "8f", 0.1206, 0.2614, 0.1306], ["O", "8f", 0.1449, 0.4718, 0.4837]], "relaxed_in": "r²SCAN+U (U = 2.5 eV on Fe)", "starting_structure": "a measured one from the Crystallography Open Database"}, "ground_state": {"method": "r²SCAN+U", "program": "our DFT code", "energy_above_hull_meV_per_atom": 3, "magnetic_order": "antiferromagnetic"}, "run_times": {"this_property": ["Our DFT code, r²SCAN+U single point with Bader charges (40 atoms, 84 k-points, spin-polarised): 44 s on 16 vCPUs (AMD EPYC)."]}}